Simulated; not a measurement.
{"formula": "RbKOs2O8", "space_group": "I-4m2", "property": "relaxed structure and formation energy", "method": {"name": "r²SCAN", "program": "dft", "known_error": "On oxides and halides in our tests, it missed measured formation enthalpies by 0.07 eV per atom and volumes by 1% on average. Its competing phases and elements may have used any of our builds. Put on one zero, their energies agreed within 0.13 meV per atom in nine of ten, but about one magnetic run in fifty ended in another state."}, "notes": ["A learned potential took the relaxation's first steps, and DFT finished it. No distortion of lower symmetry was looked for, except any that an order of spins or orbitals brings, so the crystal may be unstable against one.", "The values with spin–orbit coupling rest on a further run, with no atom moved and the spins started along c. All the others leave it out.", "The hull is built from a list of measured and predicted phases of these elements, in the same method. Most of those were relaxed by a learned potential and then loosely by DFT, which in a few left the potential's cell as it was.", "In our tests the cohesive energies of 22 transition metals missed by 0.4 eV per atom on average, and a compound carries its elements' errors in proportion.", "A label such as Os1 counts that element's sites, in the structure's order.", "The formation energy is relative to bcc Rb, bcc K, hcp Os and O₂ molecules.", "Our list of phases has no other structure of this formula, so none was compared.", "The magnetic orders were compared without spin–orbit coupling, which is strong on Os, and can change which is lowest.", "r²SCAN can choose the wrong magnetic order, or give one to a crystal that really has none."], "caution": "Some of these results are doubtful; see the notes after them.", "values": {"formation_energy_eV_per_atom": -1.357, "energy_above_hull_meV_per_atom": 43, "cohesive_energy_eV_per_atom": 4.74, "band_gap_eV": 0.24, "gap_is_direct": false, "least_direct_gap_eV": 0.26, "density_g_per_cm3": 4.31, "volume_Å3_per_atom": 20.3, "magnetic_order": "ferromagnetic", "kind_of_order_is_decided_in_this_method": true, "net_moment_μB_per_formula_unit": 2.0, "formation_energy_with_spin_orbit_eV_per_atom": -1.357, "band_gap_with_spin_orbit_eV": 0.24, "dimensions_of_bonding": 3, "is_polar": false, "nearest_neighbours_Å": {"Os–O": 1.74, "K–O": 2.76, "Rb–O": 2.81}, "neighbours": {"Rb": "8 O (4 at 2.81 and 4 at 3.09 Å)", "K": "8 O (4 at 2.76 and 4 at 2.93 Å) [distorted KO₈ triangular dodecahedron]", "Os1": "4 O at 1.74 Å [OsO₄ tetrahedron, angles 107 to 115°]", "Os2": "4 O at 1.74 Å [OsO₄ tetrahedron, angles 104 to 112°]", "O1": "1 Os at 1.74 Å, 1 K at 2.76 Å and 1 Rb at 3.09 Å", "O2": "1 Os at 1.74 Å, 1 Rb at 2.81 Å and 1 K at 2.93 Å"}, "shortest_distances_of_other_pairs_Å": {"Rb–Os": 3.66, "K–Os": 3.66}, "lowest_mixture_of_other_formulas": [{"formula": "KOsO4", "space_group": "I4_1/a", "share_of_atoms": 0.5, "formation_energy_eV_per_atom": -1.404, "structure_is_by_analogy": true}, {"formula": "RbOsO4", "space_group": "I4_1/a", "share_of_atoms": 0.5, "formation_energy_eV_per_atom": -1.397, "structure_is_by_analogy": true}], "energy_above_that_mixture_meV_per_atom": 43}, "structure": {"cell": {"a": 8.16, "c": 7.317}, "sites": [["Rb", "2a", 0, 0, 0], ["K", "2c", 0, 0.5, 0.25], ["Os", "2b", 0, 0, 0.5], ["Os", "2d", 0, 0.5, 0.75], ["O", "8i", 0.18, 0, 0.628], ["O", "8i", 0.3317, 0, 0.1041]], "relaxed_in": "r²SCAN", "before_relaxation": {"source": "a calculated one from the Alexandria database", "space_group": "I-4m2", "cell": {"a": 8.3, "c": 7.549}, "sites": [["Rb", "2a", 0, 0, 0], ["K", "2c", 0, 0.5, 0.25], ["Os", "2b", 0, 0, 0.5], ["Os", "2d", 0, 0.5, 0.75], ["O", "8i", 0.1725, 0, 0.6372], ["O", "8i", 0.3299, 0, 0.1098]]}}, "notes_on_the_results": {"notes": ["The band gap is indirect, from the zone-boundary point k = (1, 0, 0) to the zone-boundary point k = (0.5, 0.5, 0). Both edges of the gap belong to the majority spin. The least direct gap within one spin lies at the zone-boundary point k = (1, 0, 0). Here k is in the reciprocal axes of the conventional cell.", "Spin–orbit coupling changes the gap by at most a third, and on average narrows the direct gaps by under a third of the least one, so the bands are taken not to be inverted by it.", "Without a U, the gap in r²SCAN of a compound with moments on an open d shell can be several times too narrow."]}, "run_times": {"relaxation_and_ground_state": ["The learned potential PET-MAD, first guess at the structure, which DFT may not use (12 atoms): 7 s on 4 vCPUs (AMD EPYC).", "r²SCAN single point, 9 runs (12 atoms): from 12 s (72 k-points, light settings) to 44 s (6×6×6 k-mesh, spin-polarised) on 4 vCPUs (Intel Xeon), summing to 3.4 min.", "r²SCAN single point, 8 runs (spin-polarised): from 9 s (24 atoms, 36 k-points, light settings) to 2.0 min (48 atoms, 64 k-points) on 16 vCPUs (Intel Xeon), summing to 4.6 min.", "r²SCAN relaxation (12 atoms, 72 k-points, spin-polarised, 7 steps): 18 s on 16 vCPUs (Intel Xeon).", "r²SCAN single point with band energies, 2 runs (12 atoms, 256 k-points, spin-polarised): 12 s (bands at 7 k-points) and 18 s (bands at 59 k-points) on 16 vCPUs (Intel Xeon).", "r²SCAN single point with band energies (12 atoms, 45 k-points, bands at 13 k-points, spin-polarised): 18 s on 4 vCPUs (Intel Xeon).", "r²SCAN+SOC single point with band energies, 2 runs (12 atoms, 45 k-points): 12 s (bands at 13 k-points) and 36 s (with a search for the band edges over many further k-points) on 16 vCPUs (Intel Xeon).", "Together these used 1.9 vCPU-hours."]}}